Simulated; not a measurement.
{"formula": "SeF", "space_group": "P1", "property": "orbital make-up of the electronic states", "method": {"name": "r²SCAN+rVV10, with Löwdin's projections of the states", "program": "our DFT code", "known_error": "In our tests on 61 crystals, our DFT code and VASP agreed within 0.05 eV on a centre and 1 point on a share nine times in ten, but another choice of orbitals often changes a share by 10 to 60% of itself, and typically moves a centre by 0.1 eV, or by 0.3 for an early metal's d and 0.7 for a metal's p."}, "notes": ["Our DFT code projects the states on free atoms' orbitals, made orthogonal by Löwdin's method, and our own script averages over energy, so counts and shares are approximate.", "A shell's centre is the mean energy of the middle 80% of its filled states, over all its element's atoms, and its marks are the means around their 10% and 90% points. Its count includes its share of the bonds, so a formally empty shell has one too.", "What a shell has below the lowest energy that is counted, as in the 2s bands of N, O and F, is left out, so its count can be short.", "Energies are from the valence-band top, and states are counted down to −12 eV. A shell may have gaps between its marks, so its centre is a mean and needn't be a level. Weight in a distant band can pull a mark far out, and the centre too.", "The shares of the highest filled and the lowest empty state are means over any states that are degenerate with them. Those within 0.3 eV can differ, since a flatter band nearby can outweigh that state.", "The rest of the states lies in shells that aren't named, such as most elements' outer s, or in no orbital, as between the atoms.", "These states are calculated without spin–orbit coupling, which would split Se 4p.", "The remaining notes are on the crystal's structure and ground state.", "The gap of a halide in r²SCAN+rVV10 is typically 25 to 35% too narrow, by our tests."], "caution": "The crystal's structure or ground state is in some doubt; see the notes after the results.", "structure": {"cell": {"a": 4.84, "b": 4.476, "c": 8.126, "alpha": 85.95, "beta": 69.21, "gamma": 83.68}, "sites": [["Se", "1a", 0, 0, 0], ["Se", "1a", 0.3044, 0.6452, 0.4569], ["Se", "1a", 0.4995, 0.6561, 0.6843], ["Se", "1a", 0.8798, 0.9794, 0.5654], ["F", "1a", -0.0437, 0.36, 0.8847], ["F", "1a", 0.3178, 0.1296, 0.0058], ["F", "1a", 0.7604, 0.1733, 0.1858], ["F", "1a", 1.0683, 0.7006, 0.1444]], "relaxed_in": "r²SCAN+rVV10", "starting_structure": "a calculated one from the Alexandria database"}, "values": {"filled_shells": {"Se 4p": {"electrons_per_atom": 3.3, "centre_eV": -3.07, "lower_mark_eV": -7.5, "upper_mark_eV": -0.4}, "F 2p": {"electrons_per_atom": 5.3, "centre_eV": -5.53, "lower_mark_eV": -8.5, "upper_mark_eV": -3.8}}, "shares_within_0.3_eV_of_the_valence_band_top_percent": {"Se 4p": 95, "F 2p": 2, "the rest": 4}, "shares_within_0.3_eV_of_the_conduction_band_bottom_percent": {"Se 4p": 74, "F 2p": 13, "the rest": 12}, "shares_of_the_highest_filled_state_percent": {"Se 4p": 94, "F 2p": 1, "the rest": 5}, "shares_of_the_lowest_empty_state_percent": {"Se 4p": 76, "F 2p": 11, "the rest": 13}}, "ground_state": {"method": "r²SCAN+rVV10", "program": "our DFT code", "energy_above_hull_meV_per_atom": 33, "magnetic_order": "none"}, "notes_on_the_results": {"notes": ["The remaining notes are on the crystal's structure and ground state.", "The crystal's relaxation moved far from the starting structure."]}, "run_times": {"this_property": ["Our DFT code, r²SCAN+rVV10 single point with density of states (8 atoms, 144 k-points, 1,248-point k-mesh for the density of states): 50 s on 16 vCPUs (AMD EPYC)."]}}